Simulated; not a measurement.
{"formula": "K2TlSc3F12", "space_group": "R-3m", "property": "relaxed structure and formation energy", "method": {"name": "r²SCAN", "program": "our DFT code", "known_error": "On oxides and halides in our tests, it missed measured formation enthalpies by 0.07 eV per atom and volumes by 1% on average. Its competing phases and elements may have used any of our builds. Put on one zero, their energies agreed within 0.13 meV per atom in nine of ten, but about one magnetic run in fifty ended in another state."}, "notes": ["A learned potential took the relaxation's first steps, and DFT finished it. No distortion of lower symmetry was looked for, except any that an order of spins or orbitals brings, so the crystal may be unstable against one.", "The values with spin–orbit coupling rest on a further run, with no atom moved. All the others leave it out. In our tests on six compounds, our DFT code and VASP differed by 0.01 eV per atom on average in the coupling's effect on the formation energy.", "The hull is built from a list of measured and predicted phases of these elements, in the same method. Most of those were relaxed by a learned potential and then loosely by DFT, which in a few left the potential's cell as it was.", "In our tests the cohesive energies of 22 transition metals missed by 0.4 eV per atom on average, and a compound carries its elements' errors in proportion.", "Without spin–orbit coupling, which lowers free atoms of Tl, Pb, Bi and Po, the cohesive energy is too high.", "A label such as F1 counts that element's sites, in the structure's order.", "The formation energy is relative to bcc K, hcp Tl, hcp Sc (ferromagnetic in r²SCAN, unlike the real metal; the moments lower that metal by about 40 meV per Sc atom) and F₂ molecules.", "Our list of phases has no other structure of this formula, so none was compared.", "The gap of a halide in r²SCAN is typically 25 to 35% too narrow, by our tests."], "structure": {"cell": {"a": 7.781, "c": 18.424}, "sites": [["K", "6c", 0, 0, 0.3652], ["Tl", "3a", 0, 0, 0], ["Sc", "9d", 0.5, 0, 0.5], ["F", "18h", 0.1248, 0.8752, 0.1505], ["F", "18h", 0.1413, 0.8587, 0.7283]], "relaxed_in": "r²SCAN", "before_relaxation": {"source": "a calculated one from the Alexandria database", "space_group": "R-3m", "cell": {"a": 7.886, "c": 18.772}, "sites": [["K", "6c", 0, 0, 0.362], ["Tl", "3a", 0, 0, 0], ["Sc", "9d", 0.5, 0, 0.5], ["F", "18h", 0.1243, 0.8757, 0.1521], ["F", "18h", 0.1431, 0.8569, 0.729]]}}, "values": {"formation_energy_eV_per_atom": -3.72, "energy_above_hull_meV_per_atom": 50, "cohesive_energy_eV_per_atom": 5.19, "band_gap_eV": 5.5, "gap_is_direct": false, "least_direct_gap_eV": 5.54, "density_g_per_cm3": 3.33, "volume_Å3_per_atom": 17.89, "magnetic_order": "none", "formation_energy_with_spin_orbit_eV_per_atom": -3.709, "band_gap_with_spin_orbit_eV": 5.46, "least_direct_gap_with_spin_orbit_eV": 5.5, "dimensions_of_bonding": 3, "is_polar": false, "nearest_neighbours_Å": {"Sc–F": 1.96, "K–F": 2.57, "Tl–F": 2.83}, "neighbours": {"K": "3 F at 2.57 Å [KF₃, with angles of 80°]", "Tl": "12 F (6 at 2.83 and 6 at 3.24 Å)", "Sc": "6 F (2 at 1.96 and 4 at 2.05 Å) [ScF₆ octahedron]", "F1": "2 Sc at 2.05 Å (144° apart) and 1 Tl at 3.24 Å", "F2": "1 Sc at 1.96 Å, 1 K at 2.57 Å and 1 Tl at 2.83 Å"}, "shortest_distances_of_other_pairs_Å": {"Tl–Sc": 3.8, "Sc–Sc": 3.89}, "lowest_mixture_of_other_formulas": [{"formula": "KSc2F7", "space_group": "Cmmm", "share_of_atoms": 0.556, "formation_energy_eV_per_atom": -4.063, "structure_is_from": "the Materials Project"}, {"formula": "K2ScF5", "space_group": "C2/m", "share_of_atoms": 0.222, "formation_energy_eV_per_atom": -3.699, "structure_is_by_analogy": true}, {"formula": "Tl2ScF5", "space_group": "C2/c", "share_of_atoms": 0.222, "formation_energy_eV_per_atom": -3.112, "structure_is_from": "Alexandria"}], "energy_above_that_mixture_meV_per_atom": 50}, "notes_on_the_results": {"notes": ["Through its 12 F, Tl shares faces with 6 Sc. Through its 6 F, Sc shares faces with 2 Tl, and corners with 4 Sc (Sc–F–Sc 144°). That count leaves out K.", "No moments survive from a start with parallel spins.", "The band gap is indirect, from the zone-boundary point k = (0, 0.5, 1) to Γ. The least direct gap lies at the zone-boundary point k = (0, 0, 1.5). Here k is in the reciprocal axes of the conventional cell."]}, "run_times": {"relaxation_and_ground_state": ["The learned potential PET-MAD, first guess at the structure, which DFT may not use (18 atoms): 10 s on 4 vCPUs (AMD EPYC).", "Our DFT code, r²SCAN single point, 2 runs (18 atoms, 3×3×3 k-mesh): 6 s and 11 s (spin-polarised) on 4 vCPUs (Intel Xeon).", "Our DFT code, r²SCAN relaxation (18 atoms, 3×3×3 k-mesh, 6 steps): 13 s on 4 vCPUs (Intel Xeon).", "Our DFT code, r²SCAN relaxation (18 atoms, 5×5×5 k-mesh, 2 steps): 7 s on 16 vCPUs (Intel Xeon).", "Our DFT code, r²SCAN single point with band energies (18 atoms, 3×3×3 k-mesh, bands at 50 k-points): 10 s on 16 vCPUs (Intel Xeon).", "Our DFT code, r²SCAN single point with band energies (18 atoms, 3×3×3 k-mesh, bands at 33 k-points): 17 s on 4 vCPUs (Intel Xeon).", "Our DFT code, r²SCAN+SOC single point with band energies (18 atoms, 3×3×3 k-mesh, bands at 10 k-points): 6 s on 16 vCPUs (Intel Xeon).", "Together these used 9.9 vCPU-minutes."]}}